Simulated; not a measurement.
{"material": "amorphous Y₀.₇Hf₀.₃O₁.₆₅ on monolayer MoSe₂", "family": "amorphous insulators on monolayer channels", "design": {"channel": "MoSe2", "host": "Y", "guest": "Hf", "share": 0.3, "nitrogen": 0}, "what": "one periodic stack of amorphous Y₀.₇Hf₀.₃O₁.₆₅ and monolayer MoSe₂, with two interfaces", "formula": "Hf13Mo12Y30H8O75Se24", "method": "A stack is periodic, with one perfect trigonal prismatic sheet of 12 formula units between the two faces of a film of the insulator. The film was melted and quenched alone by the learned potential PET-MAD, with every mass set to 25 u, and four hydrogens on each face, which extra anions balance (two H₂O in an oxide). Restraints kept it within 21 Å, the anions apart, and each hydrogen on an anion near its face. That potential, with D3's dispersion, laid the sheet on the film and set the stack's height. Then r²SCAN+rVV10 relaxed its atoms for up to about eight steps at Γ, and r²SCAN at one other k-point lined up the sheet and the film's middle by the potentials at their atoms. The insulator's edges are medians over 6 cells of the glass alone, which PET-MAD quenched and r²SCAN relaxed. They are from PBE0 with 1/ε∞ of exact exchange, in one snapshot of PET-MAD's zero-point and 300 K vibrations. The sheet is cut from the 2H crystal, as r²SCAN+rVV10 relaxes that. Its edges are the free sheet's in HSE06, each moved as spin–orbit coupling moves r²SCAN's. The code is our DFT code, but for the crystal, the spin–orbit shifts and the glass's ε∞, which are VASP's.", "check_against_measurements": {"summary": "This method failed its check, against 20 barriers for holes by photoemission on MoS₂ and WS₂ of one or more layers. A change of insulator was 1.31 eV off (root mean square), where 0.5 was allowed and predicting no change gives 1.28. The values were 1.0 eV off, and the worst, one each of TiO₂ and ZnO, 2.5 eV. Three changes of channel on silica were 0.95 eV off, against 0.57. Six conduction edges by internal photoemission were from 0.4 eV too low to 1.4 eV too high. These figures are from before hydrogen was tethered to the anions in the melt. The channel's gap, which the barrier for electrons subtracts, is unchecked, as are the density, the permittivity and the bonds.", "properties": {}}, "caveats": ["The barriers rest on the dipoles of the film's faces, which the potential and the assumed amount of hydrogen set, and the standard errors leave that out. The potential feels no long-range field, and nothing keeps a film unpolarised. So a stack's barriers are for the film's middle, between faces whose own can differ by 2 eV. An insulator that is grown on a sheet may meet it quite differently, and its screening of the sheet's gap isn't included.", "A stack has a gap if r²SCAN gives it over 0.3 eV at its one k-point. The others are averaged in, and the mean is unsound if they are the majority.", "By our own rule, a cell is partly crystallised if its cations' strongest Bragg peak is over half a perfect crystal's. Glassy ones have 0.15 to 0.4 of it, and some lie between.", "The hybrid's gaps of these glasses can miss those of real films by about 2 eV either way. Silica's is 9.9 eV against a measured 8.9 (Afanas'ev and Stesmans, 2000).", "The quick quench leaves defects in some films, such as molecules of water, or silicon with under four anions."], "this_stack": {"electron_barrier_ev": 3.284, "hole_barrier_ev": 0.812, "r2scan_gap_at_one_k_point_ev": 1.344}, "mean_of_all_stacks": {"electron_barrier_ev": 2.938, "hole_barrier_ev": 1.156, "percent_with_a_gap": 100.0}, "partly_crystallised": false, "strongest_bragg_peak_of_the_cations": 0.275, "closest_pair_across_without_hydrogen": {"atoms": "Se–O", "angstrom": 2.93}, "hydrogens_on_no_anion": 0, "oxygens_with_two_or_more_hydrogens": 0, "quench_ps": 14.7, "structure_from_learned_potential": {"lattice_angstrom": [[11.46, 0.0, 0.0], [-5.73, 9.924, 0.0], [0.0, 0.0, 24.23]], "sites_fractional": [["Mo", 0.1746, 0.6779, 0.0724], ["Se", 0.8406, 0.3448, 0.0038], ["Se", 0.8378, 0.3449, 0.1386], ["Mo", 0.3426, 0.0139, 0.0733], ["Se", 0.0087, 0.6783, 0.0032], ["Se", 0.0085, 0.6778, 0.1402], ["Mo", 0.1747, 0.1788, 0.0727], ["Se", 0.841, 0.8452, 0.0039], ["Se", 0.8408, 0.8471, 0.1391], ["Mo", 0.3417, 0.5119, 0.0729], ["Se", 0.0087, 0.1789, 0.0038], ["Se", 0.0083, 0.1794, 0.1406], ["Mo", 0.5117, 0.8464, 0.0732], ["Se", 0.1751, 0.5118, 0.0039], ["Se", 0.1744, 0.5123, 0.1405], ["Mo", 0.5068, 0.3442, 0.0728], ["Se", 0.1744, 0.011, 0.0044], ["Se", 0.1726, 0.0096, 0.1404], ["Mo", 0.6734, 0.6779, 0.0724], ["Se", 0.3403, 0.3447, 0.0042], ["Se", 0.3404, 0.3451, 0.141], ["Mo", 0.8406, 0.0134, 0.0723], ["Se", 0.5075, 0.6782, 0.0043], ["Se", 0.5082, 0.6782, 0.1414], ["Mo", 0.672, 0.1764, 0.072], ["Se", 0.3433, 0.8473, 0.0071], ["Se", 0.3434, 0.8459, 0.1396], ["Mo", 0.8408, 0.5125, 0.0717], ["Se", 0.5062, 0.1782, 0.0038], ["Se", 0.5079, 0.1788, 0.1414], ["Mo", 0.0072, 0.8434, 0.072], ["Se", 0.6733, 0.5113, 0.0038], ["Se", 0.6744, 0.5116, 0.1406], ["Mo", 0.0079, 0.3455, 0.0721], ["Se", 0.6747, 0.0115, 0.0035], ["Se", 0.6758, 0.0139, 0.1416], ["Hf", 0.0993, 0.8706, 0.6033], ["Hf", 0.3519, 0.1885, 0.3274], ["Y", 0.7765, 0.2147, 0.3112], ["O", 0.6938, 0.2183, 0.7691], ["O", 0.3674, 0.5476, 0.7532], ["O", 0.8706, 0.7114, 0.2506], ["O", 0.5218, 0.2151, 0.5072], ["O", 0.4266, 0.322, 0.7978], ["O", 0.0018, 0.3964, 0.6984], ["Y", 0.5849, 0.2412, 0.4203], ["O", 0.2906, 0.2806, 0.5301], ["O", 0.2789, 0.6075, 0.5081], ["O", 0.8875, 0.7313, 0.4225], ["O", 0.7653, 0.5471, 0.7871], ["O", 0.4913, 0.8913, 0.627], ["Hf", 0.8937, 0.2055, 0.4585], ["Y", 0.3919, 0.55, 0.3504], ["O", 0.4677, 0.2649, 0.6276], ["O", 0.3839, 0.7308, 0.3926], ["O", 0.1048, 0.5166, 0.3782], ["O", 0.548, 0.7797, 0.538], ["O", 0.0065, 0.8168, 0.5303], ["O", 0.3114, 0.7898, 0.8861], ["O", 0.6335, 0.7464, 0.6445], ["O", 0.1102, 0.9498, 0.7737], ["Y", 0.4443, 0.5727, 0.6687], ["Hf", 0.0726, 0.8559, 0.3915], ["Y", 0.7047, 0.5277, 0.2958], ["O", 0.0021, 0.5631, 0.4709], ["O", 0.243, 0.4916, 0.2839], ["O", 0.4572, 0.5083, 0.4286], ["O", 0.1776, 0.7768, 0.7925], ["O", 0.4874, 0.0736, 0.6952], ["Hf", 0.1967, 0.6423, 0.4426], ["Y", 0.7001, 0.9659, 0.5961], ["O", 0.1789, 0.7463, 0.576], ["O", 0.6417, 0.9887, 0.3306], ["O", 0.9763, 0.3449, 0.2509], ["Y", 0.6312, 0.0177, 0.736], ["Y", 0.5405, 0.2764, 0.7244], ["Y", 0.5578, 0.8862, 0.4623], ["Hf", 0.3608, 0.7555, 0.5729], ["O", 0.1981, 0.8444, 0.6722], ["Y", 0.4837, 0.0769, 0.6002], ["Y", 0.3034, 0.6727, 0.8098], ["O", 0.213, 0.8238, 0.4332], ["Y", 0.9005, 0.5957, 0.544], ["O", 0.2011, 0.091, 0.8755], ["O", 0.423, 0.8527, 0.7561], ["Y", 0.1873, 0.8951, 0.8721], ["O", 0.9885, 0.9225, 0.3333], ["O", 0.2381, 0.3373, 0.65], ["Y", 0.8831, 0.4191, 0.7707], ["Y", 0.9015, 0.5221, 0.3927], ["O", 0.5774, 0.5039, 0.7081], ["O", 0.4207, 0.9219, 0.5243], ["O", 0.4874, 0.6534, 0.8505], ["O", 0.0753, 0.308, 0.4913], ["O", 0.9459, 0.089, 0.4208], ["Y", 0.2287, 0.424, 0.5607], ["Y", 0.0898, 0.6096, 0.6539], ["Y", 0.0996, 0.8959, 0.2684], ["O", 0.3712, 0.055, 0.8112], ["O", 0.9671, 0.61, 0.7258], ["Hf", 0.3043, 0.9328, 0.7371], ["O", 0.3734, 0.1956, 0.4122], ["Y", 0.2073, 0.2353, 0.4434], ["O", 0.8039, 0.2777, 0.4047], ["Hf", 0.2382, 0.1503, 0.8], ["O", 0.6908, 0.1521, 0.5868], ["Y", 0.5117, 0.3771, 0.5493], ["O", 0.4835, 0.3764, 0.2791], ["O", 0.0937, 0.1813, 0.767], ["O", 0.493, 0.0221, 0.424], ["O", 0.3038, 0.1382, 0.7142], ["Hf", 0.9729, 0.7429, 0.7831], ["O", 0.2542, 0.3009, 0.3536], ["O", 0.1239, 0.0115, 0.4493], ["Y", 0.9047, 0.9077, 0.4825], ["O", 0.768, 0.9588, 0.7797], ["O", 0.9568, 0.4618, 0.5896], ["O", 0.9168, 0.141, 0.3135], ["Y", 0.3205, 0.0194, 0.4832], ["O", 0.7481, 0.3958, 0.6865], ["Y", 0.4265, 0.9321, 0.345], ["O", 0.2099, 0.1299, 0.2646], ["Y", 0.158, 0.3811, 0.7391], ["O", 0.6876, 0.5787, 0.502], ["O", 0.039, 0.7049, 0.3374], ["O", 0.8069, 0.0726, 0.6747], ["O", 0.2724, 0.0417, 0.5773], ["Hf", 0.7811, 0.5897, 0.6854], ["Hf", 0.6544, 0.6169, 0.4222], ["Hf", 0.6516, 0.6842, 0.5703], ["O", 0.1013, 0.4822, 0.801], ["O", 0.8412, 0.4416, 0.3054], ["Y", 0.8068, 0.9401, 0.3495], ["O", 0.6852, 0.4666, 0.3881], ["O", 0.7569, 0.0512, 0.4986], ["O", 0.8118, 0.8698, 0.5609], ["O", 0.7026, 0.5468, 0.6034], ["Y", 0.555, 0.5342, 0.7961], ["O", 0.6245, 0.6489, 0.3372], ["O", 0.2513, 0.9804, 0.3372], ["O", 0.5279, 0.1733, 0.3271], ["Y", 0.095, 0.5602, 0.2906], ["Y", 0.9367, 0.9958, 0.7192], ["Hf", 0.2626, 0.1778, 0.6389], ["O", 0.2748, 0.5953, 0.6294], ["O", 0.9802, 0.759, 0.8634], ["O", 0.707, 0.82, 0.4306], ["Y", 0.8352, 0.2927, 0.6413], ["O", 0.4524, 0.5263, 0.5782], ["O", 0.9455, 0.6884, 0.6293], ["O", 0.2441, 0.7869, 0.2653], ["Y", 0.1197, 0.2637, 0.2819], ["O", 0.0698, 0.0165, 0.6428], ["O", 0.8574, 0.7771, 0.7267], ["H", 0.9534, 0.3484, 0.2129], ["H", 0.8361, 0.7318, 0.2178], ["H", 0.2915, 0.7946, 0.2312], ["H", 0.4416, 0.373, 0.244], ["H", 0.7582, 0.9172, 0.815], ["H", 0.5178, 0.6834, 0.8875], ["H", 0.4587, 0.108, 0.8276], ["H", 0.3765, 0.8051, 0.9142]]}, "structure_after_r2scan": {"lattice_angstrom": [[11.46, 0.0, 0.0], [-5.73, 9.924, 0.0], [0.0, 0.0, 24.23]], "sites_fractional": [["Mo", 0.2342, 0.7198, 0.0678], ["Se", 0.9004, 0.387, 0.9971], ["Se", 0.8992, 0.3886, 0.1321], ["Mo", 0.4015, 0.0551, 0.0688], ["Se", 0.0703, 0.7221, 0.9979], ["Se", 0.0655, 0.719, 0.1354], ["Mo", 0.2336, 0.2193, 0.0668], ["Se", 0.9023, 0.8881, 0.998], ["Se", 0.902, 0.8892, 0.1352], ["Mo", 0.4001, 0.5543, 0.0671], ["Se", 0.0687, 0.2204, 0.9974], ["Se", 0.0692, 0.2226, 0.1354], ["Mo", 0.5708, 0.8883, 0.0687], ["Se", 0.235, 0.5557, 0.9979], ["Se", 0.2326, 0.5521, 0.136], ["Mo", 0.5669, 0.3871, 0.0661], ["Se", 0.236, 0.0532, 0.9988], ["Se", 0.2333, 0.053, 0.1365], ["Mo", 0.7346, 0.7205, 0.0669], ["Se", 0.3993, 0.3872, 0.9979], ["Se", 0.4005, 0.387, 0.1351], ["Mo", 0.9026, 0.0558, 0.0668], ["Se", 0.5678, 0.7218, 0.999], ["Se", 0.5679, 0.7192, 0.1363], ["Mo", 0.7326, 0.2198, 0.0658], ["Se", 0.4042, 0.8898, 0.0018], ["Se", 0.4021, 0.887, 0.1367], ["Mo", 0.8999, 0.5554, 0.0652], ["Se", 0.565, 0.2191, 0.9978], ["Se", 0.5693, 0.2229, 0.1359], ["Mo", 0.0685, 0.8873, 0.067], ["Se", 0.7329, 0.5549, 0.9968], ["Se", 0.733, 0.5519, 0.1345], ["Mo", 0.0685, 0.3877, 0.0661], ["Se", 0.7345, 0.0529, 0.9983], ["Se", 0.7372, 0.0575, 0.1361], ["Hf", 0.0799, 0.8581, 0.6057], ["Hf", 0.3366, 0.1793, 0.3279], ["Y", 0.7354, 0.1926, 0.3201], ["O", 0.6719, 0.2038, 0.7703], ["O", 0.3451, 0.5325, 0.7549], ["O", 0.8565, 0.7002, 0.2472], ["O", 0.5001, 0.2011, 0.5103], ["O", 0.4083, 0.3073, 0.7996], ["O", 0.9803, 0.3818, 0.6984], ["Y", 0.566, 0.2337, 0.4255], ["O", 0.2768, 0.2679, 0.5315], ["O", 0.2607, 0.5915, 0.5097], ["O", 0.874, 0.7218, 0.4233], ["O", 0.7471, 0.5347, 0.7915], ["O", 0.4711, 0.8701, 0.63], ["Hf", 0.88, 0.1954, 0.4602], ["Y", 0.3828, 0.5471, 0.3543], ["O", 0.4487, 0.2482, 0.6314], ["O", 0.3724, 0.7227, 0.3971], ["O", 0.097, 0.5113, 0.3794], ["O", 0.5312, 0.7676, 0.5393], ["O", 0.9968, 0.8116, 0.5303], ["O", 0.2853, 0.7712, 0.8906], ["O", 0.6218, 0.7322, 0.646], ["O", 0.0954, 0.9341, 0.7785], ["Y", 0.4272, 0.5637, 0.6711], ["Hf", 0.056, 0.8474, 0.3914], ["Y", 0.6954, 0.5159, 0.2966], ["O", 0.9886, 0.5544, 0.4711], ["O", 0.2413, 0.4894, 0.2867], ["O", 0.4464, 0.4943, 0.4301], ["O", 0.1531, 0.7563, 0.7945], ["O", 0.464, 0.0554, 0.6981], ["Hf", 0.1831, 0.6342, 0.445], ["Y", 0.6825, 0.9491, 0.5994], ["O", 0.1586, 0.731, 0.5772], ["O", 0.6185, 0.9717, 0.3404], ["O", 0.0124, 0.3709, 0.2382], ["Y", 0.608, 0.0016, 0.7377], ["Y", 0.5205, 0.2614, 0.726], ["Y", 0.547, 0.8789, 0.4645], ["Hf", 0.3406, 0.7389, 0.574], ["O", 0.1791, 0.8296, 0.6736], ["Y", 0.4595, 0.0547, 0.6048], ["Y", 0.2799, 0.6549, 0.8123], ["O", 0.2011, 0.8166, 0.4304], ["Y", 0.8861, 0.5884, 0.5438], ["O", 0.1789, 0.0776, 0.8784], ["O", 0.4014, 0.8373, 0.7602], ["Y", 0.1657, 0.8804, 0.8721], ["O", 0.9706, 0.9118, 0.3322], ["O", 0.2215, 0.3237, 0.6519], ["Y", 0.8613, 0.4037, 0.7714], ["Y", 0.8921, 0.5105, 0.3921], ["O", 0.5583, 0.4917, 0.7104], ["O", 0.3998, 0.9061, 0.5263], ["O", 0.4638, 0.6355, 0.8531], ["O", 0.0609, 0.2932, 0.4927], ["O", 0.9262, 0.0832, 0.4168], ["Y", 0.2123, 0.4089, 0.5634], ["Y", 0.0685, 0.5943, 0.6546], ["Y", 0.0838, 0.8864, 0.2681], ["O", 0.3514, 0.0404, 0.8137], ["O", 0.9445, 0.5957, 0.7264], ["Hf", 0.2805, 0.9161, 0.74], ["O", 0.3572, 0.1831, 0.4123], ["Y", 0.2, 0.2306, 0.4448], ["O", 0.7858, 0.2678, 0.4087], ["Hf", 0.2184, 0.1363, 0.8022], ["O", 0.666, 0.1314, 0.5902], ["Y", 0.4968, 0.3635, 0.5545], ["O", 0.4784, 0.3578, 0.278], ["O", 0.0743, 0.1664, 0.7681], ["O", 0.4776, 0.0155, 0.4288], ["O", 0.2829, 0.1223, 0.7173], ["Hf", 0.9482, 0.7234, 0.786], ["O", 0.2423, 0.2917, 0.3538], ["O", 0.1068, 0.0034, 0.4479], ["Y", 0.8894, 0.8998, 0.484], ["O", 0.7441, 0.9417, 0.7819], ["O", 0.9319, 0.4475, 0.5898], ["O", 0.8879, 0.1344, 0.3051], ["Y", 0.3002, 0.0068, 0.487], ["O", 0.7282, 0.3841, 0.6886], ["Y", 0.4008, 0.9177, 0.3524], ["O", 0.1921, 0.1219, 0.2643], ["Y", 0.1364, 0.3658, 0.7393], ["O", 0.674, 0.5674, 0.5029], ["O", 0.0228, 0.6948, 0.336], ["O", 0.7871, 0.0573, 0.6773], ["O", 0.2536, 0.0284, 0.58], ["Hf", 0.7612, 0.5778, 0.6856], ["Hf", 0.6445, 0.6069, 0.4228], ["Hf", 0.6335, 0.6703, 0.5707], ["O", 0.0784, 0.4656, 0.8013], ["O", 0.8285, 0.4213, 0.3041], ["Y", 0.7934, 0.9364, 0.3499], ["O", 0.6764, 0.4572, 0.3879], ["O", 0.7501, 0.0398, 0.5013], ["O", 0.7955, 0.8549, 0.5619], ["O", 0.6829, 0.5314, 0.6043], ["Y", 0.5347, 0.5191, 0.7981], ["O", 0.6111, 0.6345, 0.3376], ["O", 0.2334, 0.9716, 0.3367], ["O", 0.5135, 0.1599, 0.3302], ["Y", 0.0929, 0.5571, 0.2904], ["Y", 0.9143, 0.9812, 0.7216], ["Hf", 0.2433, 0.1625, 0.6423], ["O", 0.254, 0.5792, 0.6306], ["O", 0.9585, 0.7449, 0.8667], ["O", 0.6939, 0.8093, 0.431], ["Y", 0.8124, 0.2794, 0.6421], ["O", 0.4352, 0.5141, 0.5805], ["O", 0.9254, 0.6762, 0.6297], ["O", 0.2315, 0.7814, 0.2631], ["Y", 0.104, 0.2577, 0.2838], ["O", 0.0504, 0.0023, 0.6462], ["O", 0.8394, 0.7638, 0.729], ["H", 0.921, 0.3322, 0.2259], ["H", 0.8132, 0.7343, 0.2231], ["H", 0.289, 0.795, 0.2317], ["H", 0.4311, 0.3663, 0.2466], ["H", 0.7344, 0.8989, 0.817], ["H", 0.5024, 0.6754, 0.8881], ["H", 0.4421, 0.0949, 0.8272], ["H", 0.3709, 0.8073, 0.909]]}, "definitions": "The barrier for holes is the channel's valence edge less the insulator's, and that for electrons is the insulator's conduction edge less the channel's. By our own rule, the glass's valence edge passes over one filled level for every 20 anions, which in oxides usually puts it 0.2 to 0.7 eV under the highest, and with nitrogen can put it further. Its conduction edge passes over up to as many empty levels that are spread over fewer than ten atoms.", "run_times": ["r²SCAN and HSE06 on the channel in our DFT code, 2 runs (3 to 12 atoms): 10 to 58 s each on 16 vCPUs (AMD EPYC).", "melt, quench and vibrations of the glass with PET-MAD, 6 runs (98 atoms): 1,055 to 2,148 s each on 4 vCPUs (AMD EPYC, Intel Xeon).", "r²SCAN relaxation of the glass in our DFT code, 6 runs (98 atoms): 150 to 453 s each on 16 vCPUs (AMD EPYC, Intel Xeon).", "levels of the glass in our DFT code, once with HSE06 and twice with dielectric-dependent PBE0, 6 runs (98 atoms): 297 to 705 s each on 16 vCPUs (AMD EPYC, Intel Xeon).", "melt and quench of the film with PET-MAD, 16 runs (126 atoms): 687 to 2,467 s each on 4 vCPUs (AMD EPYC, Intel Xeon).", "relaxation of the sheet on the film with PET-MAD and D3, 16 runs (162 atoms): 299 to 613 s each on 4 vCPUs (AMD EPYC, Intel Xeon).", "r²SCAN+rVV10 relaxation of the stack in our DFT code, 16 runs (162 atoms): 86 to 252 s each on 16 vCPUs (AMD EPYC, Intel Xeon)."]}